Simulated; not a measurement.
{"subject": "A step of wet etching: the Si–Ge bond of Si(OH)F₂–GeH₃, attacked in water by H₂O₂, as an oxidant, with 3 further water molecules", "context": "The cluster is a free molecule that stands for one site of SiGe, with no lattice to hold it. The etchant is met in peroxide baths. Clusters and etchants are crossed systematically, so this needn't be a workable etch, and one step's rate isn't a film's etch rate.", "cluster_smiles": "O[Si:1](F)(F)[GeH3:2]", "etchant_smiles": "[OH:3][OH:4]", "numbered_atoms": "1 is the centre, 2 leaves it, and 3 or an atom like it attacks, and parts from 4. Protons on N, O, S and halogens are free to move, so the names are of the starting forms.", "total_charge": 0, "method": {"search": "A learned potential (OrbMol-v2), with a correction for the solvent that we fitted to DFT, searched at random for the complexes, intermediates and saddles, with protons passing directly or by way of the other molecules. It kept only paths on which the named etchant breaks the named bond, though a water may bind the centre too, and which leave the cluster's other bonds whole. So an attack by another of the molecules, on another bond or on a capping group may be faster. Most of that search ran on a quicker network that we taught to copy the potential, which then refined the lowest. All structures are closed shells, so no path by way of radicals, or of the solid's own electrons and holes, was searched.", "structures_and_vibrations": "B3LYP-D4 in PySCF, in a C-PCM continuum of water with SMD's radii (but at least 2 Å for metals), then converged the lowest candidates, followed each saddle downhill to both its ends by relaxations in short steps, and gave the vibrations, by differences of its forces. Its basis is def2-SVP on H to F, and def2-TZVP on heavier atoms without the main groups' f functions, with diffuse functions on N, chalcogens and halogens. Every structure, vibration and energy here is from DFT or beyond. ", "energies": "Final energies are single points by PySCF, in the def2-TZVPD basis with density fitting, in SMD's continuum of water at 25 °C, with SMD18's radii for Br and I and at least 2 Å for each metal. Elements past Kr have def2's scalar-relativistic core potentials, and there is no other relativity, no spin–orbit coupling and no counterpoise correction. The second continuum is C-PCM, with 1.2 times the van der Waals radii (1.32 Å for H, and at least 2.4 Å for metals) and no surface tensions. The values in a vacuum are on the same structures. There most ions with two or more negative charges don't bind their last electrons, which only the basis holds in. CCSD(T) is a composite estimate of its basis limit in a vacuum, with ωB97M-V's solvation energy added: Hartree–Fock in quadruple zeta, MP2's correlation extrapolated from triple and quadruple zeta (both by PySCF), and Psi4's DLPNO-CCSD(T) less its local MP2 in triple zeta, with its normal cut-offs, but for a tight one on pairs and looser ones on triples. The bases are jun-cc-pV(n+d)Z for H, B to F and Al to Cl, cc-pwCVnZ for the d block, and aug-cc-pwCVnZ less its highest diffuse shell for the heavier p block, with core potentials from Cu on. The d block's outer cores and the heavier p block's d shells are correlated, and other cores are frozen. On 14 small reactions of ours, the local approximation was 0.014 eV (0.6% of their mean size) from canonical CCSD(T) on average, and at most 0.04 eV (3%), and bound every complex a little too weakly.", "charges_and_bond_orders": "Charges, Wiberg's bond orders (both in intrinsic atomic orbitals) and frontier levels are ωB97M-V's in SMD. Atoms are numbered by their lines in that point's own structure, and angles are in degrees.", "free_energies": "A free energy adds to each method's energy the zero-point and thermal terms of a rigid rotor and harmonic oscillator, with Grimme's free-rotor entropy for soft modes, at 1 mol/L. Each state is the lowest arrangement that was found for it, with no symmetry number or entropy of conformers, so values are for one bond. Changes of conformer and of hydrogen bonds, the moves of protons away from an intermediate's centre or within the reactants' and products' complexes, and a metal's uptake of water are all taken to be fast.", "barriers_and_rates": "The barrier is the largest rise in free energy along the path, from the separate reactants, their complex, or any intermediate that is reached before that rise's top. B3LYP-D4, with estimated thermal terms, judges which minima off the path are so reached. But where such a minimum seemed deep enough to raise the barrier, and its way in lay within about 30 kJ/mol of that top, ωB97M-V at 25 °C settles it for all methods. Every method's barrier is along the path that is lowest by ωB97M-V, which needn't be its own lowest. Rates are Eyring's, with no tunnelling or recrossing. The continuum is that of pure water at 25 °C at every temperature, which is a rough stand-in for a hot or concentrated bath, and its own entropy is counted in the energy. Bringing molecules together costs a gas's entropy here, so a barrier from the separate reactants probably grows too fast with temperature, by roughly 15 kJ/mol in 100 K, and these rates give no reliable activation energy."}, "known_errors": "These calculations missed their check against measurements, in every method. On 31 measured rates of molecules in water, ωB97M-V's barriers are 13 kJ/mol (17%) off on average, which is over a hundredfold in rate. It orders 49 of 53 clearly different pairs of molecules' rates rightly, but its differences are about as far off as the measured ones are large. Against 19 etch rates of Si, Ge and their compounds, each taken as one site's barrier, it's 27 kJ/mol (30%) off, and orders only 16 of 21 clear pairs rightly, so it doesn't predict selectivities. Its 22 activation energies are 30 kJ/mol (51%) too low on average. No molecule tested an oxidation, fluoride's attack on Si, or any bond of Si or Ge but Si–O, and nothing tested HfO₂, ZrO₂, a low-k film or any III–V compound but AlN. For bonds of Ge, ωB97M-V rightly makes SiGe slower than Si in TMAH, but with a barrier 40 kJ/mol (46%) too high. That of Ge in H₂O₂ is 57 (83%) too high, which wrongly makes it slower than Si there, though it really etches far faster. In our oxidations by peroxides, ωB97M-V is on average 14 kJ/mol (about 12% of the barrier) above CCSD(T) at 100 highest saddles whose O–O is over 1.7 Å, by up to 49, but on average level with it at 292 shorter ones. So a barrier with a long O–O is probably too high, and its choice between two mechanisms with unlike O–O lengths is unreliable. The products' complex is the lowest oxidised form that was found, which may lie further steps beyond the last saddle. In our own tests, three new searches in place of the one, with an earlier and less thorough way of following them up, moved 102 barriers by 4 kJ/mol (6%) on average, 13 of them by over 10, and by at most 26. Converging and vibrating the structures again in a triple-zeta basis on every atom moved 21 smaller cases' barriers by 1.2 kJ/mol (1.4%) on average, and by at most 4. The forces leave out the grid's response. Adding it, on a finer grid, moved 34 structures' free energies by 0.3 kJ/mol on average (0.4% of a typical barrier), and by at most 3.", "separate_reactants": {"about": "The zero of every level is the cluster alone at 1 mol/L, and the etchant together with its waters at 1 mol/L, each in the continuum.", "cluster": {"centre": "Si2", "centre's_charge": 1.66, "centre's_neighbours": [{"atoms": "Si2–Ge5", "group": "GeH₃, which leaves", "length_ang": 2.372, "bond_order": 0.93, "charge": 0.19}, {"atoms": "Si2–O1", "group": "OH", "length_ang": 1.623, "bond_order": 0.81, "charge": -0.9, "hydrogen_bonds_accepted": 0, "angle_from_the_leaving_atom": 111}, {"atoms": "Si2–F3", "group": "F", "length_ang": 1.617, "bond_order": 0.62, "charge": -0.59, "hydrogen_bonds_accepted": 0, "angle_from_the_leaving_atom": 112}, {"atoms": "Si2–F4", "group": "F", "length_ang": 1.617, "bond_order": 0.62, "charge": -0.59, "hydrogen_bonds_accepted": 0, "angle_from_the_leaving_atom": 112}], "highest_filled_eV": -10.792, "lowest_empty_eV": 0.798}, "etchant_with_its_waters": {"molecules": "H₂O₂ + 3 H₂O", "highest_filled_eV": -10.452}}, "mechanism": "oxidation in several steps", "lowest_path_found": [{"point": "the reactants' complex", "molecules": "GeSiH₄OF₂ + H₂O₂ + 3 H₂O", "free_energy_at_25_C_kJ_per_mol": {"ωB97M-V": 25.7, "PBE0-D3(BJ)": 19.4, "r²SCAN-D4": 17.4, "LC-ωPBE-D3(BJ)": 26.7, "ωB97M-V in C-PCM": 31.0}, "energy_without_thermal_terms_by_ωB97M-V_kJ_per_mol": -36.1, "centre": "Si2", "centre's_charge": 1.67, "centre's_neighbours": [{"atoms": "Si2–Ge5", "group": "GeH₃, which leaves", "length_ang": 2.377, "bond_order": 0.92, "charge": 0.16}, {"atoms": "Si2–O1", "group": "OH", "length_ang": 1.616, "bond_order": 0.8, "charge": -0.91, "hydrogen_bonds_accepted": 1, "angle_from_the_leaving_atom": 118}, {"atoms": "Si2–F3", "group": "F", "length_ang": 1.615, "bond_order": 0.63, "charge": -0.59, "hydrogen_bonds_accepted": 0, "angle_from_the_leaving_atom": 111}, {"atoms": "Si2–F4", "group": "F", "length_ang": 1.619, "bond_order": 0.62, "charge": -0.59, "hydrogen_bonds_accepted": 0, "angle_from_the_leaving_atom": 110}]}, {"point": "saddle 1", "what": "Between the two ends of its descents, Si2–O6 forms and H15 moves from O6 to O8.", "unstable_mode_per_cm": "389i", "that_mode_mostly_changes": ["O6–H15", "O8–H15"], "free_energy_at_25_C_kJ_per_mol": {"ωB97M-V": 44.5, "PBE0-D3(BJ)": 40.1, "r²SCAN-D4": 26.5, "LC-ωPBE-D3(BJ)": 46.3, "ωB97M-V in C-PCM": 46.3}, "energy_without_thermal_terms_by_ωB97M-V_kJ_per_mol": -10.6, "note": "By ωB97M-V, with the thermal terms, it lies under a neighbouring minimum, and so is no barrier from that side.", "centre": "Si2", "centre's_charge": 1.62, "centre's_neighbours": [{"atoms": "Si2–Ge5", "group": "GeH₃, which leaves", "length_ang": 2.399, "bond_order": 0.86, "charge": 0.13}, {"atoms": "Si2–O1", "group": "OH", "length_ang": 1.657, "bond_order": 0.75, "charge": -0.92, "hydrogen_bonds_accepted": 0, "angle_from_the_leaving_atom": 128}, {"atoms": "Si2–F3", "group": "F", "length_ang": 1.688, "bond_order": 0.51, "charge": -0.64, "hydrogen_bonds_accepted": 0, "angle_from_the_leaving_atom": 91}, {"atoms": "Si2–F4", "group": "F", "length_ang": 1.654, "bond_order": 0.57, "charge": -0.59, "hydrogen_bonds_accepted": 1, "angle_from_the_leaving_atom": 119}, {"atoms": "Si2–O6", "group": "O(O)", "length_ang": 1.92, "bond_order": 0.41, "charge": -0.46, "hydrogen_bonds_accepted": 1, "angle_from_the_leaving_atom": 86}], "other_changing_bonds": [{"atoms": "O6–H15", "length_ang": 1.248, "bond_order": 0.38}, {"atoms": "O8–H15", "length_ang": 1.169, "bond_order": 0.46}]}, {"point": "intermediate 1", "what": "an adduct", "molecules": "GeSiH₅O₃F₂⁻ + H₃O⁺ + 2 H₂O", "free_energy_at_25_C_kJ_per_mol": {"ωB97M-V": 47.7, "PBE0-D3(BJ)": 43.8, "r²SCAN-D4": 28.9, "LC-ωPBE-D3(BJ)": 51.5, "ωB97M-V in C-PCM": 52.1}, "energy_without_thermal_terms_by_ωB97M-V_kJ_per_mol": -18.8, "centre": "Si2", "centre's_charge": 1.65, "centre's_neighbours": [{"atoms": "Si2–Ge5", "group": "GeH₃, which leaves", "length_ang": 2.409, "bond_order": 0.84, "charge": 0.11}, {"atoms": "Si2–O1", "group": "OH", "length_ang": 1.693, "bond_order": 0.66, "charge": -0.85, "hydrogen_bonds_accepted": 1, "angle_from_the_leaving_atom": 124}, {"atoms": "Si2–F3", "group": "F", "length_ang": 1.646, "bond_order": 0.59, "charge": -0.6, "hydrogen_bonds_accepted": 0, "angle_from_the_leaving_atom": 123}, {"atoms": "Si2–F4", "group": "F", "length_ang": 1.716, "bond_order": 0.49, "charge": -0.65, "hydrogen_bonds_accepted": 0, "angle_from_the_leaving_atom": 89}, {"atoms": "Si2–O6", "group": "O(O)", "length_ang": 1.787, "bond_order": 0.52, "charge": -0.54, "hydrogen_bonds_accepted": 1, "angle_from_the_leaving_atom": 86}]}, {"point": "saddle 2", "what": "Between the two ends of its descents, Ge5–O6 forms, Si2–Ge5 breaks, O6–O7 breaks and H20 moves from O9 to O7.", "unstable_mode_per_cm": "311i", "that_mode_mostly_changes": ["O6–O7", "Ge5–O6"], "free_energy_at_25_C_kJ_per_mol": {"ωB97M-V": 69.7, "PBE0-D3(BJ)": 54.4, "r²SCAN-D4": 22.8, "LC-ωPBE-D3(BJ)": 85.4, "ωB97M-V in C-PCM": 75.2}, "energy_without_thermal_terms_by_ωB97M-V_kJ_per_mol": 9.3, "centre": "Si2", "centre's_charge": 1.75, "centre's_neighbours": [{"atoms": "Si2–Ge5", "group": "GeH₃, which leaves", "length_ang": 2.516, "bond_order": 0.65, "charge": 0.08}, {"atoms": "Si2–O1", "group": "OH", "length_ang": 1.678, "bond_order": 0.67, "charge": -0.88, "hydrogen_bonds_accepted": 1, "angle_from_the_leaving_atom": 98}, {"atoms": "Si2–F3", "group": "F", "length_ang": 1.651, "bond_order": 0.56, "charge": -0.6, "hydrogen_bonds_accepted": 0, "angle_from_the_leaving_atom": 90}, {"atoms": "Si2–F4", "group": "F", "length_ang": 1.659, "bond_order": 0.55, "charge": -0.62, "hydrogen_bonds_accepted": 0, "angle_from_the_leaving_atom": 168}, {"atoms": "Si2–O6", "group": "O(O)", "length_ang": 1.695, "bond_order": 0.67, "charge": -0.57, "hydrogen_bonds_accepted": 0, "angle_from_the_leaving_atom": 74}], "other_changing_bonds": [{"atoms": "Ge5–O6", "length_ang": 2.621, "bond_order": 0.14}, {"atoms": "O6–O7", "length_ang": 1.593, "bond_order": 0.83}, {"atoms": "O7–H20", "length_ang": 1.561, "bond_order": 0.17}, {"atoms": "O9–H20", "length_ang": 1.024, "bond_order": 0.66}]}, {"point": "the products' complex", "molecules": "GeSiH₄O₂F₂ + 4 H₂O", "free_energy_at_25_C_kJ_per_mol": {"ωB97M-V": -454.8, "PBE0-D3(BJ)": -441.0, "r²SCAN-D4": -455.2, "LC-ωPBE-D3(BJ)": -447.6, "ωB97M-V in C-PCM": -453.5}, "energy_without_thermal_terms_by_ωB97M-V_kJ_per_mol": -514.1, "centre": "Si2", "centre's_charge": 2.04, "centre's_neighbours": [{"atoms": "Si2–Ge5", "group": "GeH₃(O), which leaves", "length_ang": 3.188, "bond_order": 0, "charge": 0.83}, {"atoms": "Si2–O1", "group": "OH", "length_ang": 1.6, "bond_order": 0.84, "charge": -0.94, "hydrogen_bonds_accepted": 0}, {"atoms": "Si2–F3", "group": "F", "length_ang": 1.603, "bond_order": 0.63, "charge": -0.58, "hydrogen_bonds_accepted": 0}, {"atoms": "Si2–F4", "group": "F", "length_ang": 1.605, "bond_order": 0.63, "charge": -0.58, "hydrogen_bonds_accepted": 0}, {"atoms": "Si2–O7", "group": "O(Ge)", "length_ang": 1.604, "bond_order": 0.79, "charge": -0.98, "hydrogen_bonds_accepted": 1}]}], "barrier": {"at_25_C_kJ_per_mol": {"ωB97M-V": 69.7, "PBE0-D3(BJ)": 54.4, "r²SCAN-D4": 28.9, "LC-ωPBE-D3(BJ)": 85.4, "ωB97M-V in C-PCM": 75.2}, "range_over_the_methods_kJ_per_mol": 56.5, "that_range_as_percent_of_ωB97M-V's_barrier": 81, "by_ωB97M-V_it_runs": "from the separate reactants to saddle 2", "its_parts_by_ωB97M-V_kJ_per_mol": {"energy_in_a_vacuum": -6.6, "the_continuum": 15.9, "zero_point_energy": 3.6, "thermal_enthalpy": -3.3, "minus_T_times_entropy": 60.0}, "the_same_rise_by_the_structures'_B3LYP-D4_kJ_per_mol": 56.1}, "rates": [{"celsius": 25, "barrier_by_ωB97M-V_kJ_per_mol": 69.7, "log10_of_the_rate_per_second_with_1_mol_per_L_of_etchant": {"ωB97M-V": 0.6, "PBE0-D3(BJ)": 3.3, "r²SCAN-D4": 7.7, "LC-ωPBE-D3(BJ)": -2.2, "ωB97M-V in C-PCM": -0.4}, "log10_of_the_dilute_rate_constant_from_the_separate_reactants_by_ωB97M-V_L_per_mol_s": 0.6}, {"celsius": 80, "barrier_by_ωB97M-V_kJ_per_mol": 81.1, "log10_of_the_rate_per_second_with_1_mol_per_L_of_etchant": {"ωB97M-V": 0.9, "PBE0-D3(BJ)": 3.1, "r²SCAN-D4": 6.9, "LC-ωPBE-D3(BJ)": -1.5, "ωB97M-V in C-PCM": 0.0}}], "net_reaction": {"about": "That bond's reaction with the neutral reagent, between separate molecules in the continuum with no explicit water, each at 1 mol/L but for water, which is pure. The path's own products may differ from these, as by taking up water. Against eight measured equilibria, ωB97M-V's net reactions are 28 kJ/mol (109%) too favourable for the four in which HF replaces a borate's OH, and 6 (47%) off on average for the rest.", "smiles": "OO + O[Si](F)(F)[GeH3] >> O + O[Si](F)(F)[O][GeH3]", "free_energy_at_25_C_kJ_per_mol": {"ωB97M-V": -471.5, "PBE0-D3(BJ)": -452.7, "r²SCAN-D4": -465.3, "LC-ωPBE-D3(BJ)": -465.0, "CCSD(T)": -481.4, "ωB97M-V in C-PCM": -470.3}, "energy_without_thermal_terms_by_ωB97M-V_kJ_per_mol": -486.0}, "starts_in_the_search": 9432, "series": ["Si–GeH₃, with OH or F on the centre, in which what changes is the number of F groups on the centre", "Si(OH)F₂–GeH₃ with each etchant"], "structures_ang": {"the separate cluster": ["O -0.766 1.639 -0.743", "Si 0.452 0.703 -0.219", "F 1.569 0.578 -1.382", "F 1.257 1.480 0.949", "Ge -0.346 -1.411 0.504", "H -0.629 2.544 -1.069", "H 0.843 -2.242 1.009", "H -1.022 -2.110 -0.685", "H -1.358 -1.182 1.636"], "the reactants' complex": ["O -0.676 1.158 -1.279", "Si -2.108 0.468 -0.982", "F -2.939 1.580 -0.157", "F -2.935 0.358 -2.369", "Ge -2.135 -1.628 0.140", "O 2.651 0.801 -1.282", "O 1.600 -0.107 -1.665", "O 1.707 -1.830 0.318", "O 1.157 2.157 0.577", "O 0.988 -0.045 2.248", "H 0.155 0.629 -1.483", "H -3.570 -2.180 0.116", "H -1.675 -1.428 1.592", "H -1.187 -2.598 -0.584", "H 1.018 0.797 1.737", "H 1.642 -0.820 -0.948", "H 1.424 -1.239 1.065", "H 0.993 -2.479 0.224", "H 0.340 2.129 0.040", "H 1.287 3.083 0.833", "H 0.050 -0.177 2.455", "H 2.212 1.370 -0.597"], "saddle 1": ["O -0.306 2.748 -0.968", "Si 0.114 1.236 -1.500", "F -0.212 1.628 -3.109", "F -1.136 0.156 -1.441", "Ge 2.301 0.450 -2.099", "O 0.589 0.744 0.294", "O -0.203 1.292 1.380", "O 1.112 -1.519 0.966", "O -1.133 -2.533 1.737", "O -2.429 -0.234 1.019", "H -0.325 2.832 0.001", "H 3.118 -0.205 -0.968", "H 3.117 1.653 -2.624", "H 2.197 -0.565 -3.259", "H 0.870 -0.423 0.636", "H -1.049 0.770 1.337", "H 1.755 -1.498 1.695", "H 0.259 -1.954 1.324", "H -1.728 -1.765 1.561", "H -1.194 -2.694 2.692", "H -2.404 -0.190 0.046", "H -3.313 0.069 1.280"], "intermediate 1": ["O -0.659 0.137 1.634", "Si -1.366 -1.002 0.600", "F -1.164 -2.546 1.133", "F -2.863 -0.904 1.432", "Ge -2.526 -0.448 -1.437", "O 0.106 -1.089 -0.410", "O 1.317 -1.517 0.295", "O 3.104 0.406 1.173", "O 1.049 1.893 0.836", "O 0.862 1.250 -1.631", "H -1.232 0.431 2.360", "H -3.663 -1.469 -1.679", "H -3.203 0.935 -1.291", "H -1.680 -0.401 -2.728", "H 0.570 0.344 -1.356", "H 1.537 -2.341 -0.172", "H 2.621 -0.358 0.781", "H 3.830 0.599 0.559", "H 0.344 1.246 1.203", "H 0.952 1.803 -0.184", "H 1.941 1.420 1.029", "H 0.124 1.612 -2.146"], "saddle 2": ["O 1.304 -0.607 1.397", "Si 0.492 -1.650 0.363", "F 0.625 -3.229 0.826", "F 1.807 -1.773 -0.641", "Ge -1.769 -1.504 1.456", "O -0.568 -1.090 -0.837", "O 0.011 -0.702 -2.269", "O 2.506 1.474 0.079", "O 0.583 1.716 -1.577", "O -1.357 2.311 0.021", "H 0.814 -0.274 2.163", "H -2.846 -2.453 0.871", "H -2.418 -0.091 1.469", "H -1.642 -1.895 2.960", "H -2.138 2.694 -0.412", "H -0.833 -0.705 -2.756", "H 2.189 0.709 0.620", "H 3.343 1.185 -0.318", "H 1.405 1.633 -0.954", "H 0.374 0.778 -1.929", "H -1.679 1.496 0.444", "H -0.203 1.975 -0.977"], "the products' complex": ["O 0.383 1.173 -2.106", "Si 1.049 -0.268 -1.901", "F 1.270 -0.885 -3.364", "F 2.529 -0.140 -1.296", "Ge -1.312 -2.271 -1.140", "O -0.399 2.440 0.007", "O 0.256 -1.304 -0.968", "O -1.988 0.603 1.340", "O 0.456 -0.674 1.760", "O 1.754 1.765 1.611", "H 0.046 1.690 -1.295", "H -1.568 -2.758 0.286", "H -2.355 -1.277 -1.660", "H -0.982 -3.390 -2.132", "H -1.202 0.092 1.641", "H 0.489 -1.052 0.855", "H -1.066 1.863 0.451", "H -2.391 0.948 2.151", "H 2.565 1.659 1.092", "H 0.658 -1.404 2.364", "H 1.405 0.851 1.726", "H 0.401 2.341 0.578"]}, "run_times": ["search by a learned potential (OrbMol-v2) plus a model of solvation, 2 runs (13 to 22 atoms): 121 to 1,036 s each on 16 vCPUs (AMD EPYC).", "convergence of saddles, with the descents to their ends, by B3LYP-D4 in C-PCM water, in PySCF, 2 runs (22 atoms): 558 to 604 s each on 8 vCPUs (AMD EPYC).", "relaxation of the lowest candidates by B3LYP-D4 in C-PCM water, in PySCF, 3 runs (22 atoms): 245 to 390 s each on 8 vCPUs (AMD EPYC, Intel Xeon).", "vibrations by B3LYP-D4 in C-PCM water, in PySCF, 5 runs (22 atoms): 452 to 606 s each on 16 vCPUs (AMD EPYC).", "search by a learned potential (OrbMol-v2) plus a model of solvation, 4 runs (3 to 10 atoms): 10 to 241 s each on 4 vCPUs (AMD EPYC).", "relaxation of the lowest candidates by B3LYP-D4 in C-PCM water, in PySCF, 5 runs (3 to 13 atoms): 17 to 245 s each on 4 vCPUs (AMD EPYC, Intel Xeon).", "vibrations by B3LYP-D4 in C-PCM water, in PySCF, 5 runs (3 to 13 atoms): 7 to 242 s each on 4 vCPUs (AMD EPYC, Intel Xeon).", "def2-TZVPD single points in PySCF, in four functionals in SMD water, and in ωB97M-V also in C-PCM and a vacuum, 10 runs (3 to 22 atoms): 18 to 891 s each on 4 vCPUs (AMD EPYC, Intel Xeon)."]}